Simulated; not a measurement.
{"formula": "Cs2Pd3Se4", "space_group": "Fmmm", "property": "Bader charges", "method": {"name": "r²SCAN+rVV10, with Bader's analysis of the density", "program": "our DFT code", "known_error": "In our tests on over 100 crystals, our DFT code's and VASP's mean charges of an element differed by 0.01 e in the median, and by about 0.3 e at most, in perchlorates, where our DFT code's match a calculation with all the electrons."}, "notes": ["A Bader charge is not an oxidation state: in a salt it's usually smaller, and in an alloy it also counts how the atoms share the space.", "Our own script averages the atoms' charges, and gives any maximum of the density on a bond between two like atoms of a non-metal or metalloid to those atoms.", "The remaining notes are on the crystal's structure and ground state.", "The gap in r²SCAN+rVV10 is typically 20 to 30% too narrow, by our tests."], "structure": {"cell": {"a": 6.489, "b": 11.108, "c": 14.085}, "sites": [["Cs", "8i", 0, 0, 0.346], ["Pd", "4a", 0, 0, 0], ["Pd", "8e", 0.25, 0.25, 0], ["Se", "16m", 0, 0.1677, 0.1152]], "relaxed_in": "r²SCAN+rVV10", "starting_structure": "a calculated one from the Materials Project"}, "values": {"mean_charges_e": {"Cs": 0.79, "Pd": 0.1, "Se": -0.47}, "mean_basin_volumes_Å3": {"Cs": 36.4, "Pd": 20.2, "Se": 30.1}}, "ground_state": {"method": "r²SCAN+rVV10", "program": "our DFT code", "energy_above_hull_meV_per_atom": 0, "magnetic_order": "none"}, "notes_on_the_results": {"notes": ["The remaining notes are on the crystal's structure and ground state.", "An estimate puts this formula's other structure higher. It rests on a stored DFT result in our DFT code's r²SCAN, shifted by a fit to the scale of our DFT code's r²SCAN+rVV10. Only the shift depends on a structure that a learned potential relaxed."]}, "run_times": {"this_property": ["Our DFT code, r²SCAN+rVV10 single point with Bader charges (9 atoms, 189 k-points): 36 s on 4 vCPUs (AMD EPYC)."]}}